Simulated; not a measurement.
{"reaction": "[Zn(C₃H₄N₂)₂(H₂O)₄]²⁺ + C₃H₄N₂ ⇌ [Zn(C₃H₄N₂)₃(H₂O)₃]²⁺ + H₂O", "what": "Binding of C₃H₄N₂, to give Zn(II) with 3 × imidazole, at a net charge of +2", "ligand": {"name": "imidazole", "as_a_neutral_molecule": "C₃H₄N₂", "SMILES_without_its_movable_protons,_and_with_its_donors_numbered": "c1c[n-:1]c[n:2]1"}, "about": "An equilibrium in water at 25 °C and infinite dilution, of the sort that decides what wet etches, cleans and polishes dissolve and keep in solution. A complex here has one central atom, and is given in its lowest form found, with whatever number of bound waters that has. Ions and ligands are crossed to fill series, so many of these species would really precipitate, polymerise or react further, or form too slowly to be seen, and none of that is considered.", "series": ["Binding of C₃H₄N₂, to give M(II) with 3 × imidazole, at a net charge of +2", "Binding of L, with a charge of 0, to give Zn(II) with 3 × L, at a net charge of +2", "Binding of C₃H₄N₂, to give Zn(II) with n × imidazole, at a net charge of +2"], "method": {"solvent": "There are two models of the water, both inside a continuum. The fuller one gives each solute 12 explicit outer waters, beyond any that are bound to its centre. The other has no outer waters. The continuum has no hydrogen bonds, and hydrates small or highly charged ions too weakly, so without outer waters a reaction that neutralises charge is often too favourable by many powers of ten.", "structures": "The learned potential OrbMol-v2, with a cheap continuum and corrections from DFT, searched the number of bound waters, the donors, the protons' places, the shape and the conformation. The lowest forms were then relaxed in B3LYP-D4 by PySCF, in C-PCM water with SMD's radii, with def2-SVP on H to F, def2-TZVP on heavier atoms (less the main groups' f functions), and diffuse functions on N, chalcogens and halogens. They were ranked by their free energy in ωB97M-V, the main method, less 8 kJ/mol for each bound water, which is our estimate of its gain from outer waters. The lowest was given outer waters, as were any close second and any likely form with one or two more bound waters, which may last only among outer ones. The lowest of those was then taken, by that method and the potential's vibrations, or by DFT's own where those were in doubt. It's used in every method. The model with no outer waters uses the form from which that cluster was begun, which needn't be its own lowest. Except under its clusters, a species is described below as it is with no outer waters.", "outer_waters": "The learned potential searched about 250 arrangements of the outer waters on that form, and B3LYP-D4 relaxed the whole of the likeliest cluster in which the solute keeps its protons and ligands. Its vibrations are from one-sided differences of DFT's forces, less the potential's estimate of their anharmonic error. A solute X has the chemical potential of X(H₂O)₁₂, less that of (H₂O)₁₂ at a twelfth of the liquid's concentration. One minimum so stands for the liquid's many arrangements. Bound waters may come off as it relaxes, which leaves more than 12 outer ones, and those further ones are subtracted at water's own chemical potential. The solute's conformation isn't searched again among the waters, so it may keep an inner hydrogen bond that they would really open. A free ligand, or an ion with only water's ligands, usually has the mean of two or three independent searches. Any CCSD(T) value with outer waters is ωB97M-V's, plus what CCSD(T) changes in the reaction without them, in which each proton is for this counted as H₃O⁺ less H₂O. There is none if a species has another form among the waters.", "free_energies": "All methods share the terms for nuclear motion: a rigid rotor with B3LYP-D4's unscaled harmonic vibrations, from differences of its forces, with Grimme's free-rotor entropy for modes under about 100 cm⁻¹. Small imaginary wavenumbers, which waters' nearly free turns often give, count as real. The terms include the spin's multiplicity and the symmetry number, which for a complex and its clusters is that of its donors on the nearest ideal polyhedron, halved if it's chiral and its ligand isn't. A linear complex has the whole molecule's, if that is larger. Other forms, conformers and orbital degeneracy aren't counted. Solutes are at 1 mol/L, and water is the pure liquid.", "energies": "Final energies are single points by PySCF, in the def2-TZVPD basis with density fitting, in SMD's continuum of water at 25 °C, with SMD18's radii for Br and I and at least 2 Å for each metal. Elements past Kr have def2's scalar-relativistic core potentials, and there is no other relativity, no spin–orbit coupling and no counterpoise correction. The second continuum is C-PCM, with 1.2 times the van der Waals radii (1.32 Å for H, and at least 2.4 Å for metals) and no surface tensions. The values in a vacuum are on the same structures. There most ions with two or more negative charges don't bind their last electrons, which only the basis holds in.", "water": "With outer waters, a water molecule's chemical potential is the step from (H₂O)₁₂ to (H₂O)₁₃, by the means of about 16 searches of each. Without them, it's that of one molecule in the continuum, at 55.34 mol/L.", "properties": "Charges, spins and Wiberg's bond orders are of ωB97M-V's orbitals in SMD, in intrinsic atomic orbitals that are built on the free atoms' Hartree–Fock orbitals. The frontier levels are that calculation's too, where the lowest empty one is often a diffuse state, and the dipole is about the centre of mass.", "tests": "Of 464 species that were searched again with twice the starts, 13 came out over 14 kJ/mol lower with outer waters, which is 2.5 powers of ten in a constant, and 13 as much higher. The largest fall was 25 kJ/mol. Of 925 searches of outer waters on ions that had several, 1 ended over 25 kJ/mol above their middle one, or the lower of two. Such a stray is left out, but wouldn't be noticed in a complex with a ligand, which nearly always has only one. In 189 reactions with no outer waters, ωB97M-V/def2-QZVPPD was 2.9 kJ/mol from the main method on average (4.2% of their free energies' mean size). In 189 reactions with no outer waters, ωB97M-V by Psi4 was 0.9 kJ/mol from the main method on average (1.3% of their free energies' mean size).", "runs": "The runs below include those on rival forms, whose warnings needn't apply to the forms that are used."}, "results": [{"model": "with 12 outer waters", "equation": "[Zn(C₃H₄N₂)₂(H₂O)₄]²⁺ + C₃H₄N₂ ⇌ [Zn(C₃H₄N₂)₃(H₂O)₃]²⁺ + H₂O", "known_error": "Against 553 binding constants that were measured, or follow from measured constants, ωB97M-V's values with 12 outer waters were 2.5 powers of ten off on average (50% of their mean size), with a mean error of +1.8. The other methods' average misses were: PBE0-D3(BJ) 3.3, r²SCAN-D4 2.9, CCSD(T) 2.5 (on 131). Between like-charged cases that differ only in the ion or the ligand, the 2741 changes were off by 67% of their measured mean size, and 92% of the 1754 of a power of ten or more had the right sign. Within one oxidation state, the 2708 changes were off by 67% of their measured mean size, and 92% of the 1736 of a power of ten or more had the right sign. The check of ωB97M-V, whose marks were 2 powers of ten, 50% and 85%, was missed. For the 270 with a ligand that we class, like this one, as binding by one donor, the mean error was +0.3, with a standard deviation of 1.9. For the 78 with this case's charges, the mean error was +2.4, with a standard deviation of 1.8. For the 45 with this ion, the mean error was +2.7, with a standard deviation of 2.1. For the 24 with this ligand, the mean error was +1.0, with a standard deviation of 1.2.", "scatter": "Independent searches of one solute's outer waters scatter by about 6 kJ/mol, which here is a standard deviation of about 1.5 in the value.", "log₁₀ K of binding": {"ωB97M-V": 3.3, "PBE0-D3(BJ)": 4.0, "r²SCAN-D4": 2.8}, "agreement": "The 3 methods agree in sign, and span 1.2, or 36% of ωB97M-V's value. They share the structures and the model of the water, whose errors aren't in that spread."}, {"model": "with no outer waters", "equation": "[Zn(C₃H₄N₂)₂(H₂O)₄]²⁺ + C₃H₄N₂ ⇌ [Zn(C₃H₄N₂)₃(H₂O)₃]²⁺ + H₂O", "known_error": "Against 553 binding constants that were measured, or follow from measured constants, ωB97M-V's values with no outer waters were 9.3 powers of ten off on average (185% of their mean size), with a mean error of +9.3. The other methods' average misses were: PBE0-D3(BJ) 10.0, r²SCAN-D4 10.1, LC-ωPBE-D3(BJ) 10.4, CCSD(T) 9.1 (on 188). Between like-charged cases that differ only in the ion or the ligand, the 2741 changes were off by 121% of their measured mean size, and 93% of the 1754 of a power of ten or more had the right sign. Within one oxidation state, the 2708 changes were off by 120% of their measured mean size, and 93% of the 1736 of a power of ten or more had the right sign. The check of ωB97M-V, whose marks were 2 powers of ten, 50% and 85%, was missed. For the 270 with a ligand that we class, like this one, as binding by one donor, the mean error was +6.9, with a standard deviation of 5.1. For the 78 with this case's charges, the mean error was +4.3, with a standard deviation of 3.5. For the 45 with this ion, the mean error was +8.0, with a standard deviation of 5.3. For the 24 with this ligand, the mean error was +1.2, with a standard deviation of 1.1.", "log₁₀ K of binding": {"ωB97M-V": 2.8, "PBE0-D3(BJ)": 3.0, "r²SCAN-D4": 2.5, "LC-ωPBE-D3(BJ)": 3.8}, "agreement": "The 4 methods agree in sign, and span 1.3, or 46% of ωB97M-V's value. They share the structures and the model of the water, whose errors aren't in that spread.", "in_another_continuum": {"ωB97M-V in C-PCM": 4.0}}], "free_energy's_parts_kJ_per_mol": {"ωB97M-V energy in a vacuum": -108.6, "ωB97M-V SMD solvation": 71.3, "B3LYP-D4 nuclear motion, with spin and symmetry": 21.2, "total with no outer waters": -16.1, "ωB97M-V change to the model with outer waters": -2.9, "total with 12 outer waters": -19.0}, "species": [{"species": "[Zn(C₃H₄N₂)₂(H₂O)₄]²⁺", "spin": "singlet", "coordination_number": 6, "shape": "octahedral", "opposite_each_other": ["H₂O and H₂O", "H₂O and ring N of C₃H₄N₂", "H₂O and ring N of C₃H₄N₂"], "bonds_to_the_centre": [{"donor": "ring N of C₃H₄N₂", "B3LYP-D4_lengths_Å": [2.069, 2.072], "ωB97M-V_bond_orders": [0.17, 0.16]}, {"donor": "H₂O", "B3LYP-D4_lengths_Å": [2.188, 2.191, 2.21, 2.216], "ωB97M-V_bond_orders": [0.09, 0.09, 0.09, 0.09]}], "ωB97M-V_charges_e": {"Zn": 1.55, "C₃H₄N₂, on average": 0.11, "H₂O, on average": 0.06}, "the_ligands'_movable_protons_are_on": {"ring N": 2}, "most_positive_proton": {"on": "O", "ωB97M-V_charge_e": 0.43, "B3LYP-D4_bond_length_Å": 0.971}, "ωB97M-V_levels_eV": {"highest filled": -9.268, "lowest empty": 0.371}, "ωB97M-V_dipole_D": 8.25, "ωB97M-V_SMD_solvation_energy_kJ_per_mol": -745.7, "B3LYP-D4_zero_point_energy_kJ_per_mol": 639.6, "symmetry_number": 2, "searched": {"relaxations by the learned potential": 220, "constitutions ranked by DFT": 10, "forms that DFT began to relax": 9}, "other_forms": [{"form": "[Zn(C₃H₄N₂)₂(H₂O)₃]²⁺", "spin": "singlet", "shape": "trigonal bipyramidal", "donors": {"ring N of C₃H₄N₂": 2, "H₂O": 3}, "the_ligands'_movable_protons_are_on": {"ring N": 2}, "free_energy_above_it_with_no_outer_waters_kJ_per_mol": {"ωB97M-V": -3.4, "PBE0-D3(BJ)": -7.9, "r²SCAN-D4": -3.1, "LC-ωPBE-D3(BJ)": -11.7}}, {"form": "[Zn(C₃H₄N₂)₂(H₂O)₂]²⁺", "spin": "singlet", "shape": "tetrahedral", "donors": {"ring N of C₃H₄N₂": 2, "H₂O": 2}, "the_ligands'_movable_protons_are_on": {"ring N": 2}, "free_energy_above_it_with_no_outer_waters_kJ_per_mol": {"ωB97M-V": -4.2, "PBE0-D3(BJ)": -13.1, "r²SCAN-D4": -1.5, "LC-ωPBE-D3(BJ)": -20.0}}], "forms_compared_with_outer_waters": {"about": "Each is from its own search, and as DFT left it. Their free energies are by ωB97M-V and the learned potential's vibrations, and are unsure by about 10 kJ/mol. ", "forms": [{"form": "[Zn(C₃H₄N₂)₂(H₂O)₄]²⁺", "spin": "singlet", "shape": "octahedral", "donors": {"ring N of C₃H₄N₂": 2, "H₂O": 4}, "the_ligands'_movable_protons_are_on": {"ring N": 2}, "free_energy_kJ_per_mol": 0}, {"form": "[Zn(C₃H₄N₂)₂(H₂O)₃]²⁺", "spin": "singlet", "shape": "trigonal bipyramidal", "donors": {"ring N of C₃H₄N₂": 2, "H₂O": 3}, "the_ligands'_movable_protons_are_on": {"ring N": 2}, "free_energy_kJ_per_mol": 14}]}, "its_clusters_with_outer_waters": [{"hydrogen_bonds_given_to_the_outer_waters": 9, "hydrogen_bonds_taken_from_them": 2, "ωB97M-V_charge_on_them_e": 0.46, "B3LYP-D4_bonds_to_the_centre_Å": {"ring N of C₃H₄N₂": [2.088, 2.096], "H₂O": [2.173, 2.177, 2.221, 2.239]}, "ωB97M-V_chemical_potential_less_that_with_no_outer_waters_kJ_per_mol": -22.6}]}, {"species": "C₃H₄N₂", "spin": "singlet", "the_ligands'_movable_protons_are_on": {"ring N": 1}, "most_positive_proton": {"on": "N", "ωB97M-V_charge_e": 0.364, "B3LYP-D4_bond_length_Å": 1.018}, "ωB97M-V_most_negative_donor's_charge_e": -0.49, "ωB97M-V_levels_eV": {"highest filled": -8.855, "lowest empty": 1.302}, "ωB97M-V_dipole_D": 5.42, "ωB97M-V_SMD_solvation_energy_kJ_per_mol": -39.2, "B3LYP-D4_zero_point_energy_kJ_per_mol": 186.9, "symmetry_number": 1, "searched": {"relaxations by the learned potential": 132, "constitutions ranked by DFT": 1, "forms that DFT began to relax": 1}, "its_clusters_with_outer_waters": [{"hydrogen_bonds_given_to_the_outer_waters": 1, "hydrogen_bonds_taken_from_them": 1, "ωB97M-V_charge_on_them_e": -0.06, "ωB97M-V_chemical_potential_less_that_with_no_outer_waters_kJ_per_mol": 12.3}, {"hydrogen_bonds_given_to_the_outer_waters": 1, "hydrogen_bonds_taken_from_them": 2, "ωB97M-V_charge_on_them_e": -0.07, "ωB97M-V_chemical_potential_less_that_with_no_outer_waters_kJ_per_mol": 14.3}, {"hydrogen_bonds_given_to_the_outer_waters": 1, "hydrogen_bonds_taken_from_them": 2, "ωB97M-V_charge_on_them_e": -0.08, "ωB97M-V_chemical_potential_less_that_with_no_outer_waters_kJ_per_mol": 11.4}]}, {"species": "[Zn(C₃H₄N₂)₃(H₂O)₃]²⁺", "spin": "singlet", "coordination_number": 6, "shape": "octahedral", "opposite_each_other": ["H₂O and ring N of C₃H₄N₂", "H₂O and ring N of C₃H₄N₂", "H₂O and ring N of C₃H₄N₂"], "bonds_to_the_centre": [{"donor": "ring N of C₃H₄N₂", "B3LYP-D4_lengths_Å": [2.088, 2.088, 2.089], "ωB97M-V_bond_orders": [0.15, 0.15, 0.15]}, {"donor": "H₂O", "B3LYP-D4_lengths_Å": [2.252, 2.252, 2.253], "ωB97M-V_bond_orders": [0.08, 0.08, 0.08]}], "ωB97M-V_charges_e": {"Zn": 1.54, "C₃H₄N₂, on average": 0.1, "H₂O, on average": 0.06}, "the_ligands'_movable_protons_are_on": {"ring N": 3}, "most_positive_proton": {"on": "O", "ωB97M-V_charge_e": 0.425, "B3LYP-D4_bond_length_Å": 0.971}, "ωB97M-V_levels_eV": {"highest filled": -9.238, "lowest empty": 0.42}, "ωB97M-V_dipole_D": 7.76, "ωB97M-V_SMD_solvation_energy_kJ_per_mol": -682.7, "B3LYP-D4_zero_point_energy_kJ_per_mol": 766.8, "symmetry_number": 3, "searched": {"relaxations by the learned potential": 264, "constitutions ranked by DFT": 7, "forms that DFT began to relax": 9}, "other_forms": [{"form": "[Zn(C₃H₄N₂)₃(H₂O)₂]²⁺", "spin": "singlet", "shape": "trigonal bipyramidal", "donors": {"ring N of C₃H₄N₂": 3, "H₂O": 2}, "the_ligands'_movable_protons_are_on": {"ring N": 3}, "free_energy_above_it_with_no_outer_waters_kJ_per_mol": {"ωB97M-V": -10.8, "PBE0-D3(BJ)": -17.7, "r²SCAN-D4": -12.0, "LC-ωPBE-D3(BJ)": -22.3}}, {"form": "[Zn(C₃H₄N₂)₃(H₂O)]²⁺", "spin": "singlet", "shape": "tetrahedral", "donors": {"ring N of C₃H₄N₂": 3, "H₂O": 1}, "the_ligands'_movable_protons_are_on": {"ring N": 3}, "free_energy_above_it_with_no_outer_waters_kJ_per_mol": {"ωB97M-V": -15.8, "PBE0-D3(BJ)": -26.8, "r²SCAN-D4": -15.4, "LC-ωPBE-D3(BJ)": -33.9}}], "B3LYP-D4_harmonic_wavenumbers_cm⁻¹": "24 27 33 34 39 42 76 78 79 100 114 127 130 137 143 144 148 151 172 174 194 196 197 214 231 232 263 350 355 374 471 482 492 616 618 619 657 658 660 687 689 691 767 768 769 862 863 864 893 894 896 933 933 933 959 959 959 1072 1072 1073 1101 1101 1103 1135 1136 1137 1198 1198 1199 1278 1279 1280 1376 1377 1377 1454 1455 1457 1533 1533 1537 1574 1576 1577 1578 1579 1580 3271 3271 3271 3286 3287 3287 3291 3291 3292 3596 3596 3598 3754 3756 3758 3836 3836 3836", "B3LYP-D4_atoms_Å": "Zn 0.000 0.000 0.000; C -0.561 3.497 2.379; C -0.941 2.576 1.435; N 0.022 1.589 1.355; C 0.967 1.904 2.231; N 0.646 3.050 2.868; H -1.031 4.408 2.740; H -1.832 2.558 0.813; H 1.876 1.339 2.423; C -3.555 1.144 -2.064; C -2.195 1.091 -1.893; N -1.910 0.324 -0.779; C -3.073 -0.078 -0.284; N -4.087 0.397 -1.036; H -4.178 1.633 -2.808; H -1.409 1.549 -2.487; H -3.213 -0.698 0.598; C 2.088 2.528 -2.732; C 1.455 2.255 -1.545; N 1.089 0.923 -1.526; C 1.488 0.399 -2.677; N 2.096 1.340 -3.429; H 2.523 3.439 -3.134; H 1.240 2.919 -0.712; H 1.354 -0.632 -2.992; O -0.829 -1.272 1.664; O 1.965 -0.771 0.788; O 0.001 -1.961 -1.107; H 2.617 -0.888 0.079; H -0.478 -1.007 2.529; H -0.887 -2.348 -1.165; H 2.494 1.191 -4.355; H -0.624 -2.218 1.588; H 1.207 3.502 3.588; H -5.077 0.228 -0.868; H 1.922 -1.630 1.236; H 0.552 -2.654 -0.709", "forms_compared_with_outer_waters": {"about": "Each is from its own search, and as DFT left it. Their free energies are by ωB97M-V and the learned potential's vibrations, and are unsure by about 10 kJ/mol. ", "forms": [{"form": "[Zn(C₃H₄N₂)₃(H₂O)₃]²⁺", "spin": "singlet", "shape": "octahedral", "donors": {"ring N of C₃H₄N₂": 3, "H₂O": 3}, "the_ligands'_movable_protons_are_on": {"ring N": 3}, "free_energy_kJ_per_mol": 0}, {"form": "[Zn(C₃H₄N₂)₃(H₂O)₂]²⁺", "spin": "singlet", "shape": "trigonal bipyramidal", "donors": {"ring N of C₃H₄N₂": 3, "H₂O": 2}, "the_ligands'_movable_protons_are_on": {"ring N": 3}, "free_energy_kJ_per_mol": 9}]}, "its_clusters_with_outer_waters": [{"hydrogen_bonds_given_to_the_outer_waters": 8, "hydrogen_bonds_taken_from_them": 1, "ωB97M-V_charge_on_them_e": 0.43, "B3LYP-D4_bonds_to_the_centre_Å": {"ring N of C₃H₄N₂": [2.095, 2.107, 2.118], "H₂O": [2.219, 2.223, 2.242]}, "ωB97M-V_chemical_potential_less_that_with_no_outer_waters_kJ_per_mol": -21.9}], "the_first_cluster's_B3LYP-D4_atoms_Å": "Zn 0.000 0.000 0.000; C -0.317 2.150 3.699; C -0.850 1.576 2.569; N 0.178 1.175 1.741; C 1.308 1.502 2.356; N 1.050 2.093 3.538; H -0.780 2.584 4.582; H -1.892 1.424 2.300; H 2.313 1.327 1.983; C -3.909 1.354 -1.080; C -2.538 1.443 -1.051; N -2.031 0.348 -0.382; C -3.074 -0.387 -0.014; N -4.225 0.188 -0.419; H -4.671 2.002 -1.505; H -1.890 2.212 -1.463; H -3.028 -1.322 0.538; C 1.600 3.357 -2.165; C 1.083 2.746 -1.048; N 0.749 1.443 -1.357; C 1.055 1.265 -2.634; N 1.570 2.400 -3.155; H 1.972 4.362 -2.340; H 0.933 3.153 -0.052; H 0.922 0.348 -3.201; O -0.529 -1.697 1.336; O 2.139 -0.594 0.315; O 0.072 -1.505 -1.629; H 2.340 -1.310 -0.327; H -0.261 -1.550 2.268; H -0.561 -2.251 -1.502; H 1.884 2.521 -4.116; H -0.202 -2.599 1.120; H 1.775 2.376 4.213; H -5.176 -0.186 -0.259; H 2.362 -0.971 1.207; H 0.952 -1.931 -1.699; O -6.876 -0.780 -0.006; H -7.110 -0.901 0.928; H -7.058 -1.641 -0.414; O -1.494 -3.726 -1.210; H -2.310 -3.508 -0.733; H -0.874 -4.043 -0.515; O 3.357 2.373 5.204; H 3.920 3.162 5.157; H 3.253 2.199 6.153; O 4.048 1.094 -0.553; H 3.291 0.561 -0.189; H 3.652 1.922 -0.868; O 2.802 -1.650 2.707; H 3.425 -0.990 3.112; H 1.975 -1.597 3.234; O 0.363 -4.277 0.784; H 1.348 -4.188 0.827; H 0.126 -4.904 1.484; O 4.510 0.201 3.737; H 4.102 0.923 4.259; H 4.948 0.655 2.976; O 3.050 -3.778 0.948; H 3.078 -3.069 1.634; H 3.645 -4.476 1.259; O 5.695 1.482 1.602; H 6.561 1.118 1.365; H 5.132 1.355 0.799; O 2.669 -2.577 -1.557; H 3.449 -2.075 -1.898; H 2.979 -3.126 -0.805; O 0.329 -1.417 3.979; H 0.018 -2.098 4.596; H 0.094 -0.571 4.394; O 4.685 -0.892 -2.398; H 4.495 -0.108 -1.830; H 4.553 -0.584 -3.308"}], "run_times": ["a search by a learned potential (OrbMol-v2, with a cheap continuum), with single points and forces by B3LYP-D4 in C-PCM water in PySCF, 2 runs (31 to 37 atoms): 749 to 1,046 s each on 16 vCPUs (AMD EPYC).", "relaxation of the likeliest forms by B3LYP-D4 in C-PCM water, in PySCF, 2 runs (31 to 37 atoms): 956 to 1,852 s each on 16 vCPUs (AMD EPYC).", "a search by a learned potential (OrbMol-v2, with a cheap continuum), with single points by B3LYP-D4 in C-PCM water in PySCF, 2 runs (3 to 9 atoms): 18 to 55 s each on 8 vCPUs (AMD EPYC).", "relaxation of the likeliest forms by B3LYP-D4 in C-PCM water, in PySCF, 2 runs (3 to 9 atoms): 17 to 33 s each on 4 vCPUs (AMD EPYC).", "vibrations by B3LYP-D4 in C-PCM water, in PySCF, 2 runs (3 to 9 atoms): 5 to 77 s each on 4 vCPUs (AMD EPYC).", "def2-TZVPD single points in PySCF, in four functionals in SMD water, and in ωB97M-V also in C-PCM and a vacuum, 3 runs (3 to 25 atoms): 11 to 1,101 s each on 4 vCPUs (AMD EPYC).", "def2-TZVPD single points in PySCF, in four functionals in SMD water, and in ωB97M-V also in C-PCM and a vacuum, 6 runs (28 to 34 atoms): 805 to 1,449 s each on 8 vCPUs (AMD EPYC, Intel Xeon).", "vibrations by B3LYP-D4 in C-PCM water, in PySCF, 4 runs (25 to 31 atoms): 916 to 2,632 s each on 16 vCPUs (AMD EPYC).", "a search of outer waters by a learned potential (OrbMol-v2, with a cheap continuum), 7 runs (45 to 73 atoms): 758 to 1,915 s each on 32 vCPUs (AMD EPYC).", "relaxation with outer waters by B3LYP-D4 in C-PCM water, in PySCF, 4 runs (64 to 73 atoms): 1,201 to 2,761 s each on 32 vCPUs (AMD EPYC, Intel Xeon).", "def2-TZVPD single points in PySCF, in three functionals in SMD water, 2 runs (64 to 67 atoms): 1,654 to 1,723 s each on 32 vCPUs (AMD EPYC, Intel Xeon).", "vibrations with outer waters by B3LYP-D4 in C-PCM water, in PySCF, 13 runs (45 to 73 atoms): 1,220 to 4,412 s each on 32 vCPUs (AMD EPYC, Intel Xeon).", "relaxation with outer waters by B3LYP-D4 in C-PCM water, in PySCF, 3 runs (45 atoms): 362 to 389 s each on 16 vCPUs (AMD EPYC, Intel Xeon).", "def2-TZVPD single points in PySCF, in three functionals in SMD water, 3 runs (45 atoms): 519 to 800 s each on 16 vCPUs (AMD EPYC, Intel Xeon).", "def2-TZVPD single points in PySCF, in four functionals in SMD water, and in ωB97M-V also in C-PCM and a vacuum (37 atoms): 1,167 s on 16 vCPUs (AMD EPYC).", "vibrations by B3LYP-D4 in C-PCM water, in PySCF, 2 runs (34 to 37 atoms): 1,042 to 1,625 s each on 32 vCPUs (AMD EPYC).", "def2-TZVPD single points in PySCF, in three functionals in SMD water, 2 runs (70 to 73 atoms): 1,089 to 1,285 s each on 60 vCPUs (AMD EPYC)."]}